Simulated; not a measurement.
{"formula": "CuTi(PO4)2", "space_group": "P1", "property": "band gap", "method": {"name": "HSE06, without phonons or spin–orbit coupling", "program": "dft", "known_error": "In our tests on nine magnetic oxides of copper, HSE06's gap was always wider than the measured one, by 1.4 eV on average."}, "notes": ["The least direct gap is taken within one spin.", "Coordinates of k are in the reciprocal axes of the conventional cell.", "The remaining notes are on the crystal's structure and ground state.", "Without a U, r²SCAN can turn an insulating oxide or halide with moments into a metal.", "r²SCAN can give a metal moments that are too large, or that the real one lacks, and can choose the wrong order."], "caution": "The crystal's structure or ground state is in some doubt; see the notes after the results.", "structure": {"cell": {"a": 8.267, "b": 8.33, "c": 8.539, "alpha": 117.64, "beta": 92.31, "gamma": 118.23}, "sites": [["Cu", "1a", 0, 0, 0], ["Cu", "1a", 0.1335, 0.7056, 0.8467], ["Cu", "1a", 0.5, 0.0012, 0.5041], ["Ti", "1a", 0.355, 0.2936, 0.6536], ["Ti", "1a", 0.6389, 0.7109, 0.3566], ["Ti", "1a", 0.8561, 0.2894, 0.1517], ["P", "1a", 0.0534, 0.7886, 0.5382], ["P", "1a", 0.2384, 0.4831, 0.0344], ["P", "1a", 0.4523, 0.2121, 0.2584], ["P", "1a", 0.5405, 0.8019, 0.7584], ["P", "1a", 0.754, 0.5251, 0.9706], ["P", "1a", 0.936, 0.2133, 0.47], ["O", "1a", 0.0137, 0.5703, 0.379], ["O", "1a", 0.0508, 0.8131, 0.725], ["O", "1a", 0.0727, 0.2969, 0.0471], ["O", "1a", 0.1069, 0.2001, 0.5275], ["O", "1a", 0.1798, 0.6078, 0.9942], ["O", "1a", 0.2548, 0.9718, 0.561], ["O", "1a", 0.2601, 0.0644, 0.1016], ["O", "1a", 0.3063, 0.3655, 0.8811], ["O", "1a", 0.389, 0.84, 0.8199], ["O", "1a", 0.3946, 0.6429, 0.2299], ["O", "1a", 0.44, 0.1722, 0.4192], ["O", "1a", 0.4854, 0.5697, 0.6926], ["O", "1a", 0.5223, 0.4511, 0.3435], ["O", "1a", 0.5671, 0.8348, 0.5933], ["O", "1a", 0.5945, 0.3473, 0.778], ["O", "1a", 0.615, 0.1889, 0.1915], ["O", "1a", 0.6754, 0.6222, 0.1222], ["O", "1a", 0.7342, 0.0145, 0.4298], ["O", "1a", 0.7398, 0.9648, 0.921], ["O", "1a", 0.8185, 0.4039, 0.0201], ["O", "1a", 0.8932, 0.8128, 0.4778], ["O", "1a", 0.9152, 0.7113, 0.9638], ["O", "1a", 0.9373, 0.1854, 0.2784], ["O", "1a", 0.9474, 0.4107, 0.6149]], "relaxed_in": "r²SCAN", "starting_structure": "a calculated one from the Alexandria database"}, "values": {"band_gap_eV": 2.01, "gap_type": "indirect, but nearly direct", "valence_top_at": "zone-boundary point k = (0, 0.5, −0.5)", "conduction_bottom_at": "zone-boundary point k = (0.5, −0.5, 0)", "least_direct_gap_eV": 2.02, "least_direct_gap_at": "zone-boundary point k = (0.5, −0.5, 0)"}, "ground_state": {"method": "r²SCAN", "program": "dft", "energy_above_hull_meV_per_atom": 47, "band_gap_eV": 0.0, "magnetic_order": "ferromagnetic", "kind_of_order_is_decided_in_this_method": false}, "notes_on_the_results": {"notes": ["Both edges belong to the minority spin.", "The structure was relaxed as a metal's, since r²SCAN leaves it no gap.", "The remaining notes are on the crystal's structure and ground state.", "The crystal's relaxation began in space group R3 with 36 atoms in the primitive cell, and didn't keep that symmetry.", "Another structure of this formula, one from the Materials Project in space group P2_1/m, lies 22 meV per atom below the crystal.", "The magnetic order is undecided, since the lowest states are too close to rank with confidence.", "The ground state's Fermi level lies about 0.1 eV above a gap of about 0.7 eV, with 1 electron between them for every 36 atoms, and about 0.4 eV below a gap of about 0.7 eV, with 2 holes between them for every 36 atoms."]}, "run_times": {"this_property": ["HSE06 single point with band energies (36 atoms, 48 k-points, bands at 5 k-points, spin-polarised): 3.4 min on 32 vCPUs (Intel Xeon)."]}}